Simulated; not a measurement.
{"formula": "Ti3CP", "space_group": "Cmcm", "property": "relaxed structure and formation energy", "method": {"name": "r²SCAN", "program": "dft", "known_error": "On compounds other than oxides and halides in our tests, it missed measured formation enthalpies by 0.06 eV per atom and volumes by 1.6% on average. Its competing phases and elements may have used any of our builds. Put on one zero, their energies agreed within 0.13 meV per atom in nine of ten, but about one magnetic run in fifty ended in another state."}, "notes": ["A learned potential took the relaxation's first steps, and DFT finished it. No distortion of lower symmetry was looked for, except any that an order of spins or orbitals brings, so the crystal may be unstable against one.", "The hull is built from a list of measured and predicted phases of these elements, in the same method. Most of those were relaxed by a learned potential and then loosely by DFT, which in a few left the potential's cell as it was.", "In our tests the cohesive energies of 22 transition metals missed by 0.4 eV per atom on average, and a compound carries its elements' errors in proportion.", "The states at the Fermi level are averaged over about 0.1 eV.", "A label such as Ti1 counts that element's sites, in the structure's order.", "The formation energy is relative to ω-Ti (lower in r²SCAN than its usual form), graphite and black P (measured enthalpies usually start from red P or else from white P, which lies higher).", "Our list of phases has no other structure of this formula, so none was compared."], "values": {"formation_energy_eV_per_atom": -1.152, "energy_above_hull_meV_per_atom": 0, "cohesive_energy_eV_per_atom": 6.16, "band_gap_eV": 0.0, "states_at_fermi_level_per_eV_per_atom": 0.45, "unenhanced_sommerfeld_coefficient_mJ_per_K2_per_mol_of_atoms": 1.07, "density_g_per_cm3": 4.75, "volume_Å3_per_atom": 13.04, "magnetic_order": "none", "dimensions_of_bonding": 3, "is_polar": false, "nearest_neighbours_Å": {"Ti–C": 2.09, "Ti–P": 2.48}, "neighbours": {"Ti1": "2 C at 2.09 Å (146° apart), 2 P at 2.48 Å and 12 Ti at 2.98 to 3.47 Å [1 more P at 3.17 Å]", "Ti2": "2 C at 2.14 Å (98° apart), 3 P (2 at 2.55 and 1 at 2.70 Å) and 11 Ti at 2.82 to 3.47 Å", "C": "6 Ti (2 at 2.09 and 4 at 2.14 Å)", "P": "8 Ti (2 at 2.48, 4 at 2.55 and 2 at 2.70 Å)"}, "lowest_mixture_of_other_formulas": [{"formula": "Ti6C4P", "space_group": "Cmcm", "share_of_atoms": 0.55, "formation_energy_eV_per_atom": -1.081, "structure_is_from": "Alexandria"}, {"formula": "Ti2P", "space_group": "Pnma", "share_of_atoms": 0.45, "formation_energy_eV_per_atom": -1.165, "structure_is_from": "OQMD"}], "energy_above_that_mixture_meV_per_atom": -32}, "structure": {"cell": {"a": 3.226, "b": 10.109, "c": 7.995}, "sites": [["Ti", "4c", 0, 0.0609, 0.25], ["Ti", "8f", 0, 0.3674, 0.0551], ["C", "4a", 0, 0, 0], ["P", "4c", 0, 0.7469, 0.25]], "relaxed_in": "r²SCAN", "before_relaxation": {"source": "a calculated one from the Alexandria database", "space_group": "Cmcm", "cell": {"a": 3.232, "b": 10.116, "c": 8.028}, "sites": [["Ti", "4c", 0, 0.0609, 0.25], ["Ti", "8f", 0, 0.3673, 0.0549], ["C", "4a", 0, 0, 0], ["P", "4c", 0, 0.7476, 0.25]]}}, "notes_on_the_results": {"notes": ["Through its 2 C and 2 P, Ti1 shares edges with 6 Ti, and corners with 12 Ti (Ti–C/P–Ti 81 to 180°). Through its 2 C and 3 P, Ti2 shares edges with 9 Ti, and corners with 13 Ti (Ti–C/P–Ti 89 to 180°).", "The relaxed crystal is itself among the listed phases, one from Alexandria.", "No lower state came from starting with parallel or opposed spins."]}, "run_times": {"relaxation_and_ground_state": ["The learned potential PET-MAD, first guess at the structure, which DFT may not use (10 atoms): 17 s on 4 vCPUs (AMD EPYC).", "r²SCAN single point, 8 runs (10 atoms): from 8 s (80 k-points, spin-polarised) to 26 s (288 k-points, spin-polarised, light settings) on 4 vCPUs (AMD EPYC), summing to 2.4 min.", "r²SCAN single point, 3 runs (spin-polarised, light settings): from 11 s (10 atoms, 288 k-points) to 18 s (20 atoms, 144 k-points) on 16 vCPUs (AMD EPYC), summing to 46 s.", "r²SCAN relaxation (10 atoms, 288 k-points, 6 steps): 11 s on 16 vCPUs (AMD EPYC).", "r²SCAN single point with band energies (10 atoms, 400 k-points, bands at 292 k-points): 15 s on 16 vCPUs (AMD EPYC).", "Together these used 30 vCPU-minutes."]}}